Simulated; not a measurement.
{"formula": "ErPdSb", "space_group": "F-43m", "property": "the elastic constants, and the bulk, shear and Young's moduli", "method": {"name": "small strains, starting from the crystal as relaxed in optB88-vdW", "program": "VASP 6.6.1", "run_in": "optB88-vdW", "as_run": ["VASP strained the relaxed crystal, in optB88-vdW."], "in_general": "The cell is strained slightly along each independent direction, its atoms are relaxed, and the elastic constants are read from the stresses, in the ground state's own method and magnetic order. The moduli are Hill's means for a dense polycrystal at 0 K. They say how a perfect crystal gives at first, and nothing of when it yields or breaks. Our DFT code, VASP or ABINIT gives the forces and stresses, and our own scripts fit the constants to them. Outside our DFT code they also relax the atoms, and they correct VASP's stress for its cutoff.", "caveats": ["Our PAW files hold the 4f electrons of Er in the core, as those of a trivalent ion, so its 4f moments and levels are left out unless a method treats that shell by name."]}, "notes": ["VASP strained the relaxed crystal, in optB88-vdW."], "values": {"bulk_modulus_in_GPa": 94, "shear_modulus_in_GPa": 44, "Young's_modulus_in_GPa": 113}, "structure": {"cell": {"a": 6.55}, "sites": [["Er", "4a", 0, 0, 0], ["Pd", "4c", 0.25, 0.25, 0.25], ["Sb", "4b", 0.5, 0.5, 0.5]], "relaxed_in": "optB88-vdW", "starting_structure": "a calculated one from the Materials Project"}, "notes_on_the_results": {"notes": ["Elastic constants in GPa (atoms relaxed under strains of about 1%): C₁₁ = 145, C₁₂ = 68.7, C₄₄ = 47.7.", "A polycrystal, by Hill's mean: bulk modulus 94.2 GPa, shear modulus 43.7 GPa, Young's modulus 113 GPa, Poisson's ratio 0.30."]}, "run_times": {"this_calculation": ["The learned potential PET-OMat, finite-difference Hessian to precondition DFT's relaxation, 2 runs (3 atoms): 17 s each on 4 vCPUs (AMD EPYC).", "VASP, optB88-vdW relaxation in a fixed cell for the elastic constants, 2 runs (3 atoms, 16×16×16 k-mesh, 2 steps): 3.8 to 5.2 min each on 16 vCPUs.", "Together these used 2.4 vCPU-hours."]}}